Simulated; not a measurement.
{"formula": "MgCd3Te4", "space_group": "I-42m", "property": "point defect", "of": {"defect": "interstitial H"}, "method": {"name": "HSE06 supercell at one k-point, with the atoms held where r²SCAN+rVV10 left them after a search in PBEsol, and corrected for its size", "program": "VASP 6.6.1, with our DFT code for the band gap and the permittivities, and pydefect 0.10.1 for the correction", "known_error": "Hydrogen's levels were 0.09 eV from measured ones on average in eight semiconductors."}, "notes": ["Charges from +1 to −1 were calculated, in a supercell of 48 atoms whose images lie 12.2 Å apart. There, at one mean-value k-point, away from Γ, VASP relaxed ten defect structures with PBEsol, and then, with r²SCAN+rVV10, the best at each charge that the defect held. A relaxation stops, often at its first step in the second functional, once it is predicted to gain under 4 meV more in the first or 8 meV in the second, and that gain is counted. One that runs out of steps may have up to 50 meV left. The size correction (after Kumagai and Oba) uses a static permittivity of 9.5.", "Only its likeliest places were calculated, so a lower one may have been missed. Only the nearest neighbours are listed, so longer bonds may be left out.", "The remaining notes are on the crystal's structure and ground state.", "The gap in r²SCAN+rVV10 is typically 20 to 30% too narrow, by our tests.", "With spin–orbit coupling a gap in r²SCAN+rVV10 is usually too narrow, so it needn't be nearer the real one than the gap without."], "values": {"host_band_gap_eV": 2.01, "stable_charges": [1, -1], "transition_levels": [{"charges": "+1/-1", "above_valence_band_eV": 1.28, "below_conduction_band_eV": 0.73}]}, "structure": {"cell": {"a": 6.497, "c": 12.993}, "sites": [["Mg", "2a", 0, 0, 0], ["Cd", "2b", 0, 0, 0.5], ["Cd", "4d", 0, 0.5, 0.25], ["Te", "8i", 0.2472, 0.2472, 0.1237]], "relaxed_in": "r²SCAN+rVV10", "starting_structure": "a calculated one from the Alexandria database"}, "ground_state": {"method": "r²SCAN+rVV10", "program": "our DFT code", "energy_above_hull_meV_per_atom": 2, "magnetic_order": "none"}, "notes_on_the_results": {"notes": ["VASP then ran HSE06 on four of the defect's structures and on the perfect cell, with the atoms held. Those are the states that were stable in r²SCAN or might become so, and the hybrid hasn't tested any other charge. The valence-band top is the perfect cell's highest level, moved by r²SCAN's step from its k-point to the true top, and the gap of 2.0 eV is HSE06's by our DFT code. These values leave out spin–orbit coupling, which narrows the ground state's gap by 0.26 eV.", "As the Fermi level rises through the gap, the defect's charge goes from +1 to −1. (+1/−1) lies 1.28 eV above the valence-band top and 0.73 eV below the conduction-band bottom. It takes more than one electron at once (negative U), and there the charge 0 lies 0.55 eV higher.", "Counting from the valence-band top, the study from r²SCAN+rVV10's energies, in the same gap, has (+1/−1) at 1.14 eV.", "At a charge of +1, it has 1 Te at 1.69 Å. At a charge of −1, it has 1 Cd at 1.90 Å and 1 Mg at 1.96 Å, and one Cd atom has moved 0.9 Å towards it."]}, "run_times": {"this_property": ["Our DFT code, r²SCAN single point, 2 runs (8 atoms): 9 s (32 k-points) and 12 s (147 k-points) on 4 vCPUs (AMD EPYC).", "Our DFT code, r²SCAN single point with band energies, 3 runs (8 atoms): from 8 s (32 k-points, bands at 10 k-points) to 14 s (32 k-points, bands at 39 k-points) on 4 vCPUs (AMD EPYC), summing to 33 s.", "Our DFT code, HSE06 single point with band energies (8 atoms, 32 k-points, bands at 1 k-point): 45 s on 16 vCPUs (AMD EPYC).", "Our DFT code, r²SCAN DFPT Γ-point phonons, permittivity and Born charges with their ground state (8 atoms, 75 k-points, 7×7×7 k-mesh for the density and further k-points of its own for the field's response): 57 s on 16 vCPUs (AMD EPYC).", "pydefect, finite-size charge corrections, 20 runs: 2 to 4 s each on 4 vCPUs, summing to 50 s.", "Its runs, timed or not, include those on the perfect crystal, and the semilocal search for the defect's structures."]}}